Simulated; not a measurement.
{"formula": "Ca2YTaO6", "space_group": "I4/m", "property": "elastic stiffness", "method": {"name": "r²SCAN, from the stresses under small strains with the atoms relaxed, at 0 K", "program": "dft", "known_error": "In our tests of r²SCAN on semiconductors and insulators without moments, the bulk modulus was typically 6% from the measured one (167 crystals), and the shear modulus 4%, mostly too high (57)."}, "notes": ["The values leave out spin–orbit coupling.", "The remaining notes are on the crystal's structure and ground state.", "In a wide-gap oxide of Ti, V, Nb, Ta, Mo or W, the gap in r²SCAN is typically 0 to 15% below the measured edge of absorption, by our tests."], "caution": "Some of these results are doubtful; see the notes after them.", "structure": {"cell": {"a": 5.686, "c": 8.28}, "sites": [["Ca", "4d", 0, 0.5, 0.25], ["Y", "2a", 0, 0, 0], ["Ta", "2b", 0, 0, 0.5], ["O", "4e", 0, 0, 0.2621], ["O", "8h", 0.1865, 0.3451, 0]], "relaxed_in": "r²SCAN", "starting_structure": "a calculated one from the Alexandria database"}, "values": {"bulk_modulus_GPa": null, "shear_modulus_GPa": null, "young_modulus_GPa": null, "poisson_ratio": null, "elastically_stable": null, "elastic_constants_GPa": null, "density_g_per_cm3": 5.53}, "ground_state": {"method": "r²SCAN", "program": "dft", "energy_above_hull_meV_per_atom": 89, "magnetic_order": "none"}, "notes_on_the_results": {"notes": ["A strain of about 1% moves atoms by up to 0.54 Å, and that cell ends about 52 meV per atom below the relaxed crystal. So the crystal is unstable, or only a small barrier keeps it from a lower structure, and there are no reliable elastic constants. Atoms of the site O1, counting that element's sites in the structure's order, move furthest, one of them roughly along [110], under the strain ε₃ = −1%, ε₄ = −1.5%, ε₆ = −1.5% (x along a and y in the plane of a and b).", "A linear fit to the stresses all the same gives, in GPa, C₁₁ = 220, C₁₂ = 112, C₁₃ = 89.5, C₃₃ = 244, C₄₄ = −15.9, C₆₆ = 91.4, C₁₆ = −22.6 (atoms relaxed under strains of about 1%, x along a and y in the plane of a and b). By those the crystal would be mechanically unstable, but such a fit can't show that it is. These numbers may be far off, and don't count as results.", "That fit includes the lower structure's stress, so its numbers aren't this crystal's.", "The remaining notes are on the crystal's structure and ground state.", "Another structure of this formula, one from Alexandria in space group P2_1/c, lies 86 meV per atom below the crystal."]}, "run_times": {"this_property": ["r²SCAN relaxation in a fixed cell for the elastic constants, 4 runs (10 atoms, 5×5×5 k-mesh): from 7 s (4 steps) to 23 s (7 steps) on 16 vCPUs, summing to 62 s."]}}